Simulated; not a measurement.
{"formula": "Rb3MoF8", "space_group": "Cmc2_1", "property": "band gap", "method": {"name": "HSE06, without phonons or spin–orbit coupling", "program": "dft", "known_error": "In our one test on a magnet of a 4d or 5d metal HSE06's gap was about 2 eV wider than the measured one, and in 44 magnetic insulators of 3d metals it missed by 0.7 eV on average."}, "notes": ["The least direct gap is taken within one spin.", "An atomic sphere holds only a third to three quarters of a 4d or 5d ion's spin.", "Coordinates of k are in the reciprocal axes of the conventional cell.", "The remaining notes are on the crystal's structure and ground state.", "The gap in r²SCAN+U may be too narrow, but a U on Mo or W can also open a gap in a crystal that is really a metal.", "r²SCAN+U can choose the wrong magnetic order, or give one to a crystal that really has none.", "A U can give moments to a compound with one d electron that really has none, as it does the metal SrVO₃, and VO₂, whose ions really pair.", "With a U, an order of the d orbitals can distort a crystal far more than it really does."], "caution": "The crystal's structure or ground state is in some doubt; see the notes after the results.", "structure": {"cell": {"a": 8.614, "b": 14.666, "c": 6.538}, "sites": [["Rb", "4a", 0, 0.1581, 0], ["Rb", "8b", 0.2318, 0.0782, 0.4963], ["Mo", "4a", 0, 0.3369, 0.5036], ["F", "4a", 0, 0.0004, 0.7426], ["F", "4a", 0, 0.2075, 0.4267], ["F", "4a", 0, 0.3401, 0.2072], ["F", "4a", 0, 0.4411, 0.6866], ["F", "8b", 0.144, 0.2838, 0.6995], ["F", "8b", 0.1952, 0.3942, 0.4234]], "relaxed_in": "r²SCAN+U (U = 2.7 eV on Mo)", "starting_structure": "a guess, made by putting other elements into another crystal's structure, and relaxing or resizing it with learned potentials"}, "values": {"band_gap_eV": 2.22, "gap_type": "indirect, but nearly direct", "valence_top_at": "zone-boundary point k = (0, 1, 0)", "conduction_bottom_at": "zone-boundary point k = (0, 0, 0.5)", "least_direct_gap_eV": 2.24, "least_direct_gap_at": "zone-boundary point k = (0, 1, 0)", "sizes_of_the_largest_moments_within_atomic_spheres_μB": {"Mo": 0.56}}, "ground_state": {"method": "r²SCAN+U", "program": "dft", "energy_above_hull_meV_per_atom": 0, "band_gap_eV": 1.73, "magnetic_order": "ferromagnetic", "kind_of_order_is_decided_in_this_method": false}, "notes_on_the_results": {"notes": ["Both edges belong to the majority spin.", "The remaining notes are on the crystal's structure and ground state.", "The crystal's relaxation began in space group P6_3mc with 24 atoms in the primitive cell, and didn't keep that symmetry.", "The magnetic order is undecided, since the lowest states are too close to rank with confidence."]}, "run_times": {"this_property": ["HSE06 single point with band energies (24 atoms, 36 k-points, bands at 5 k-points, spin-polarised): 3.1 min on 16 vCPUs (Intel Xeon).", "HSE06 single point with band energies (24 atoms, 36 k-points, bands at 5 k-points, spin-polarised): 72 s on 32 vCPUs (Intel Xeon).", "PBEsol+U single point, 2 runs (24 atoms, 9 k-points, spin-polarised): 12 to 17 s each on 4 vCPUs.", "PBEsol+U search for the lowest filling of the orbitals (24 atoms, 9 k-points, spin-polarised, light settings): 1.8 min on 4 vCPUs (AMD EPYC).", "Together these used 98 vCPU-minutes."]}}